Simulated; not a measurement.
{"material": "amorphous SiO₂/largely crystalline HfO₂ with an oxide layer of Ce, at 3.6×10¹⁴ cations/cm²", "family": "thinner and thicker dipole layers between amorphous silica and largely crystalline hafnia", "design": {"dopant": "Ce", "codopant": null, "share": 50, "cations": 4}, "added_cations_1e14_per_cm2": {"Ce": 3.63}, "method": "Learned potentials made this structure. NEP89 quenched the two films, and PET-MAD relaxed them, and then, with every mass set to 25 u, melted the middle of the stack at 5000 K, held it at 3200 K for 4.5 ps, cooled it to 1400 K in 9 ps and then to 100 K, and relaxed it. r²SCAN at 500 eV (PAW, Γ point, dipole correction) then relaxed it for up to 12 steps, towards 0.12 eV/Å. Atoms tagged 0 stayed where the potentials put them, and those tagged 2 moved as one body. The undoped stacks' and crystalline oxides' values were calculated beforehand in the DFT code, with the same PAW files. A threshold shift is the vacuum step of a blank, which is the same stack with a layer of HfO₂, less this stack's. The blank's layer has as many cations as this one. What HSE06 adds to the blank is taken from a blank with eight. No cell was tested for whether bonds still join the silica to the hafnia.", "check_against_measurements": "At this dose the method failed its check. With La, Al and Y, mean shifts from the blank were 0.165 V off, where predicting no shift gives 0.166, though the three came out in the measured order. From the stack with no layer, which wasn't the check's zero, they were 0.05 V off. The measured values were interpolated or scaled from other doses, and the other elements and quantities are unchecked at this one. No measured shift was compared for Ce.", "limits": "There is no silicon channel, gate metal or fixed charge, and the layer was put at the interface by hand. The potentials have no explicit long-range electrostatics. PET-MAD's energies favour large dipoles more than r²SCAN's do, so it probably exaggerates differences between layers. The slab's free faces can set its gap. The melt's height is fixed by an assumed volume for each oxide, which the added thickness mostly repeats.", "note": "This is one small glass. Its step scatters from glass to glass by 0.6 to 1.2 V, depending on the layer, so only the mean of many is a prediction. A state's shares are as the DFT code divides it among the atoms, and another division would give other shares.", "zero_of_the_shifts": "The blank only adds HfO₂ to HfO₂, which should shift nothing, yet its vacuum step lies 0.21 ± 0.05 V from that of the stack with no layer, for an unknown cause. So the zero of these shifts is unsure by about that much, and those from the blank were mostly more negative than the measured ones.", "threshold_shift_of_all_cells_V": {"mean": -0.343, "standard_error": 0.061, "cells": 125, "mean_from_the_stack_with_no_layer": -0.133}, "r2SCAN": {"vacuum_step_hafnia_less_silica_eV": -1.284, "slab_gap_eV": 1.26, "highest_filled_state_shares": {"O": 0.96, "Si": 0.0, "Hf": 0.04, "Ce": 0.0}, "lowest_empty_state_shares": {"O": 0.03, "Si": 0.0, "Hf": 0.0, "Ce": 0.97}, "threshold_shift_V": -0.179, "largest_force_left_eV_per_angstrom": 0.108, "dopants": {"Ce": {"effective_coordination_number": 4.5, "oxygen_bond_angstrom": 2.218, "share_of_its_oxygens_on_Si": 0.42, "share_of_its_oxygens_on_Hf": 0.79}}, "Si_O_Si_bridges": 41, "oxygens_on_one_Si": 14, "O_O_bonds": 0}, "structure_from_the_learned_potentials": {"cell_angstrom": [10.5, 10.5, 28.0], "elements": "O Si O Si O O Si Si O Si O Si O O O O Si O O O O Si Si O O O Si O O O O O Si O O O O Si O O O O Si O O Si Si Si O O O Si O O Si O O O O O O Si Si O O O O O Si Si Si Si O O O O O Hf O Hf O Hf O O O O Hf O O O Hf O O O Hf Hf O O O O O Hf O O O Hf O O O O O Hf Hf Hf Hf Hf Hf O O Hf O O O O Hf Hf O Hf O O Hf O Hf O O O O Hf Hf Hf O O O O O Ce O O Ce O O O Ce Ce O O", "tags": "110001111000001110101000011001101010100010010100000011001001111111111100121211121111221212211211111221221222122112122122212212122222111122121211111111111111", "positions_angstrom": [[2.171, 9.983, 13.937], [6.761, 1.362, 12.671], [5.775, 4.204, 5.574], [0.482, 7.724, 6.217], [7.397, 4.171, 7.584], [2.912, 3.536, 9.968], [5.557, 9.576, 10.881], [4.329, 6.672, 15.214], [6.458, 2.848, 12.012], [7.151, 4.893, 6.137], [1.87, 5.605, 8.452], [2.647, 4.184, 8.463], [4.549, 8.046, 6.475], [10.038, 4.964, 7.448], [7.076, 2.828, 9.657], [6.383, 5.293, 10.605], [6.292, 6.765, 9.907], [0.224, 9.252, 5.673], [7.693, 7.563, 9.579], [6.677, 8.81, 7.588], [6.341, 1.456, 14.195], [1.114, 0.074, 6.125], [10.056, 5.0, 5.817], [2.691, 8.866, 8.378], [0.391, 0.531, 7.493], [0.238, 5.58, 12.464], [2.417, 2.916, 11.385], [0.072, 7.45, 7.792], [1.223, 1.496, 5.344], [10.124, 5.958, 9.946], [1.719, 0.269, 9.916], [8.544, 4.627, 5.313], [2.61, 9.405, 9.917], [0.797, 4.043, 5.337], [3.067, 1.607, 12.159], [3.434, 2.932, 5.628], [6.724, 10.079, 9.855], [5.918, 7.465, 7.106], [4.088, 4.281, 7.727], [10.306, 6.548, 5.335], [2.013, 4.28, 15.015], [8.363, 1.619, 7.678], [0.286, 5.98, 8.473], [0.858, 2.458, 11.206], [2.669, 10.062, 6.178], [7.129, 3.846, 10.917], [9.507, 0.617, 8.301], [7.537, 9.067, 8.933], [5.611, 6.534, 8.398], [2.092, 7.518, 6.165], [8.942, 9.605, 8.406], [4.738, 3.371, 6.531], [3.746, 5.872, 16.575], [9.742, 1.131, 9.805], [7.131, 2.637, 8.068], [1.788, 3.089, 7.59], [6.739, 8.972, 15.074], [5.706, 2.26, 7.301], [6.842, 6.506, 6.169], [5.937, 0.025, 12.139], [5.592, 7.903, 10.914], [0.501, 0.896, 10.773], [3.176, 4.611, 13.881], [8.37, 1.15, 12.662], [2.476, 4.116, 12.489], [2.0, 8.363, 11.004], [4.058, 8.261, 15.504], [4.09, 9.915, 10.354], [2.492, 1.073, 13.637], [9.461, 5.762, 11.439], [1.808, 2.898, 5.953], [3.081, 8.616, 6.813], [7.313, 9.524, 17.697], [2.003, 9.043, 22.683], [5.864, 6.418, 14.851], [5.503, 9.041, 22.679], [9.472, 7.902, 18.666], [5.871, 4.031, 18.032], [5.204, 5.549, 19.052], [3.754, 2.644, 22.245], [9.378, 0.262, 18.809], [2.118, 4.066, 17.126], [4.03, 3.126, 17.196], [1.732, 2.219, 17.802], [3.756, 4.113, 20.854], [7.256, 4.112, 20.863], [3.609, 6.823, 18.456], [2.012, 6.6, 22.628], [8.389, 2.477, 17.768], [0.253, 4.116, 20.867], [7.253, 2.639, 22.25], [1.323, 7.7, 14.834], [2.056, 10.473, 19.125], [9.003, 6.599, 22.635], [2.214, 9.152, 15.928], [10.238, 1.657, 17.337], [3.478, 1.53, 14.792], [5.252, 7.897, 17.877], [0.01, 3.838, 16.787], [2.007, 3.792, 22.675], [7.257, 1.387, 20.664], [5.542, 9.506, 16.621], [3.762, 6.642, 20.669], [0.246, 1.39, 20.669], [4.563, 3.926, 14.172], [5.506, 5.231, 21.151], [0.251, 9.362, 20.87], [7.256, 6.64, 20.673], [6.596, 3.816, 16.174], [3.752, 9.361, 20.863], [9.001, 3.791, 22.683], [9.749, 0.403, 13.827], [8.535, 4.442, 16.572], [3.755, 7.893, 22.256], [3.738, 1.215, 18.447], [0.253, 7.895, 22.263], [9.003, 5.232, 21.159], [9.566, 1.542, 15.479], [5.505, 1.348, 22.615], [7.254, 7.892, 22.259], [3.752, 1.387, 20.664], [3.61, 10.349, 16.936], [7.256, 9.359, 20.865], [5.505, 6.597, 22.629], [0.447, 9.244, 18.577], [0.252, 2.644, 22.253], [5.676, 2.425, 19.02], [5.504, 10.475, 21.146], [0.256, 6.642, 20.678], [9.001, 9.043, 22.687], [2.002, 10.479, 21.152], [5.501, 3.79, 22.676], [7.176, 0.952, 18.472], [0.594, 10.165, 16.779], [2.037, 8.056, 17.788], [7.728, 5.044, 18.335], [2.002, 1.352, 22.62], [9.002, 10.479, 21.153], [5.18, 2.447, 15.353], [2.006, 5.232, 21.153], [5.322, 10.488, 19.068], [9.0, 1.349, 22.626], [8.856, 4.624, 14.53], [2.263, 5.234, 18.759], [5.923, 1.062, 16.795], [0.925, 8.086, 12.891], [8.631, 4.318, 11.396], [0.986, 1.725, 13.806], [7.541, 7.376, 18.327], [8.356, 6.517, 16.325], [9.569, 8.966, 14.03], [8.636, 6.946, 12.155], [7.759, 7.356, 14.361], [0.028, 3.806, 13.815], [0.218, 10.412, 12.024], [3.399, 6.221, 13.917]]}, "structure_after_r2SCAN": {"cell_angstrom": [10.5, 10.5, 28.0], "elements": "O Si O Si O O Si Si O Si O Si O O O O Si O O O O Si Si O O O Si O O O O O Si O O O O Si O O O O Si O O Si Si Si O O O Si O O Si O O O O O O Si Si O O O O O Si Si Si Si O O O O O Hf O Hf O Hf O O O O Hf O O O Hf O O O Hf Hf O O O O O Hf O O O Hf O O O O O Hf Hf Hf Hf Hf Hf O O Hf O O O O Hf Hf O Hf O O Hf O Hf O O O O Hf Hf Hf O O O O O Ce O O Ce O O O Ce Ce O O", "tags": "110001111000001110101000011001101010100010010100000011001001111111111100121211121111221212211211111221221222122112122122212212122222111122121211111111111111", "positions_angstrom": [[2.162, 10.165, 13.883], [6.711, 1.412, 12.63], [5.775, 4.204, 5.574], [0.482, 7.724, 6.217], [7.397, 4.171, 7.584], [2.967, 3.566, 9.939], [5.539, 9.615, 10.854], [4.302, 6.923, 15.094], [6.428, 2.902, 11.985], [7.151, 4.893, 6.137], [1.87, 5.605, 8.452], [2.647, 4.184, 8.463], [4.549, 8.046, 6.475], [10.038, 4.964, 7.448], [7.109, 2.868, 9.656], [6.333, 5.331, 10.619], [6.26, 6.791, 9.905], [0.224, 9.252, 5.673], [7.677, 7.569, 9.598], [6.677, 8.81, 7.588], [6.279, 1.538, 14.15], [1.114, 0.074, 6.125], [10.056, 5.0, 5.817], [2.691, 8.866, 8.378], [0.391, 0.531, 7.493], [0.281, 5.603, 12.485], [2.424, 3.004, 11.346], [0.072, 7.45, 7.792], [1.223, 1.496, 5.344], [10.159, 5.967, 9.955], [1.72, 0.307, 9.879], [8.544, 4.627, 5.313], [2.604, 9.446, 9.893], [0.797, 4.043, 5.337], [3.088, 1.704, 12.1], [3.434, 2.932, 5.628], [6.729, 10.092, 9.848], [5.918, 7.465, 7.106], [4.088, 4.281, 7.727], [10.306, 6.548, 5.335], [2.124, 4.486, 14.914], [8.363, 1.619, 7.678], [0.286, 5.98, 8.473], [0.88, 2.538, 11.113], [2.669, 10.062, 6.178], [7.116, 3.902, 10.905], [9.507, 0.617, 8.301], [7.537, 9.067, 8.933], [5.611, 6.534, 8.398], [2.092, 7.518, 6.165], [8.942, 9.605, 8.406], [4.738, 3.371, 6.531], [3.714, 6.147, 16.466], [9.733, 1.154, 9.794], [7.131, 2.637, 8.068], [1.788, 3.089, 7.59], [6.716, 9.197, 14.97], [5.706, 2.26, 7.301], [6.842, 6.506, 6.169], [5.892, 0.07, 12.116], [5.569, 7.941, 10.908], [0.523, 0.976, 10.726], [3.237, 4.817, 13.728], [8.316, 1.188, 12.614], [2.509, 4.24, 12.398], [1.978, 8.425, 10.992], [4.032, 8.511, 15.366], [4.084, 9.957, 10.311], [2.501, 1.24, 13.581], [9.518, 5.806, 11.452], [1.808, 2.898, 5.953], [3.081, 8.616, 6.813], [7.276, 9.815, 17.564], [1.98, 9.34, 22.532], [5.846, 6.663, 14.791], [5.48, 9.338, 22.528], [9.417, 8.19, 18.545], [5.806, 4.322, 17.895], [5.196, 5.867, 18.906], [3.731, 2.94, 22.094], [9.357, 0.536, 18.661], [2.142, 4.367, 17.014], [4.015, 3.403, 17.053], [1.707, 2.528, 17.682], [3.733, 4.41, 20.703], [7.232, 4.409, 20.712], [3.588, 7.117, 18.352], [1.989, 6.897, 22.476], [8.438, 2.757, 17.635], [0.23, 4.413, 20.715], [7.23, 2.936, 22.098], [1.302, 7.865, 14.776], [2.023, 10.766, 18.97], [8.98, 6.896, 22.483], [2.19, 9.373, 15.836], [10.261, 1.896, 17.213], [3.464, 1.781, 14.716], [5.207, 8.199, 17.744], [0.041, 4.141, 16.525], [1.984, 4.089, 22.524], [7.234, 1.684, 20.512], [5.512, 9.795, 16.486], [3.738, 6.938, 20.518], [0.222, 1.687, 20.517], [4.648, 4.169, 13.996], [5.483, 5.527, 21.0], [0.228, 9.658, 20.718], [7.233, 6.936, 20.521], [6.6, 4.047, 16.066], [3.729, 9.658, 20.711], [8.978, 4.087, 22.532], [9.75, 0.578, 13.764], [8.503, 4.685, 16.492], [3.732, 8.189, 22.105], [3.706, 1.474, 18.313], [0.23, 8.192, 22.112], [8.98, 5.528, 21.008], [9.583, 1.88, 15.327], [5.481, 1.644, 22.464], [7.23, 8.188, 22.108], [3.729, 1.683, 20.512], [3.571, 10.595, 16.808], [7.232, 9.656, 20.714], [5.482, 6.894, 22.478], [0.406, 9.497, 18.464], [0.229, 2.94, 22.102], [5.679, 2.738, 18.901], [5.481, 10.772, 20.995], [0.232, 6.939, 20.526], [8.978, 9.339, 22.536], [1.979, 10.775, 21.001], [5.478, 4.086, 22.525], [7.163, 1.248, 18.341], [0.56, 10.434, 16.646], [1.996, 8.328, 17.694], [7.691, 5.31, 18.222], [1.978, 1.648, 22.469], [8.978, 10.776, 21.002], [5.183, 2.697, 15.223], [1.983, 5.529, 21.002], [5.302, 10.778, 18.925], [8.976, 1.645, 22.475], [8.824, 4.8, 14.449], [2.242, 5.528, 18.642], [5.876, 1.354, 16.707], [0.825, 8.174, 12.828], [8.59, 4.434, 11.409], [1.0, 1.906, 13.713], [7.478, 7.653, 18.193], [8.351, 6.758, 16.217], [9.54, 9.157, 14.02], [8.855, 7.115, 12.147], [7.758, 7.585, 14.274], [0.081, 3.968, 13.995], [0.219, 10.526, 12.004], [3.41, 6.436, 13.78]]}, "run_times": ["melt and quench of 2 cells with the learned potential PET-MAD, 64 runs (156 atoms): 2,606 to 5,207 s each on 4 vCPUs (AMD EPYC, Intel Xeon).", "r²SCAN relaxation, 128 runs (156 atoms): 310 to 4,120 s each on 16 vCPUs (AMD EPYC, Intel Xeon).", "HSE06 single point, 4 runs (156 atoms): 414 to 1,351 s each on 16 vCPUs (AMD EPYC)."]}